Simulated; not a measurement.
{"material": "P-3m1 PtSe₂(0001) on P4₂/mnm TaO₂(100)", "family": "joints between two conductors", "design": {"substrate": "TaO2", "film": "PtSe2", "fit": 1}, "method": "One abrupt interface between two stoichiometric slabs in vacuum, at 0 K, with the film strained to the substrate. Indices are on the axes of each space group's standard setting. Each crystal was relaxed beforehand in r²SCAN+rVV10 in VASP. The learned potential PET-MAD ranked its faces and endings, and with D3 chose the arrangement, and but for magnetic metals and some other magnets set the film's thinning and inner displacements and each slab's far face, which DFT holds as they are. r²SCAN+rVV10 in our DFT code (PAW, 480 eV, dipole correction) relaxed up to 6 Å on each side of the interface, and the same atoms of each slab alone, for up to three pairs of endings. The values are those of the pair with the highest work of separation less the cost of its two cuts, which is the potential's less what the bare slabs gain in DFT.", "check_against_measurements": {"summary": "The works were compared with published values for 30 pairs. The 6 pairs of solid elements, whose values rest on estimated surface energies, were 0.27 J/m² off (root mean square), but the 24 of a metal on a carbide, nitride or boride, mostly measured as liquid drops and then raised by 28% (the median by which the solid metals' calculated surface energies exceed their liquids' measured surface tensions), were 1.3 J/m² too high on average, and their differences hardly beat predicting none (1.15 against 1.26 J/m²). The work functions of 41 faces, nearly all of elements, were 0.31 eV off, and 0.11 eV too low on average. Works between other compounds, and the distance, are unchecked. About a fifth of the library was added after this comparison: most of its magnets, ordered alloys and semimetals, every crystal of over 24 atoms, and those with Pr, Nd or a noble gas.", "properties": {"work of separation": {"bar": "missed, with an error in a change of 1.18 J/m², against a bar of 0.45 and 1.44 for predicting no change", "least_change_taken_as_resolved": "1.45 J/m²"}, "contact potential": {"bar": "missed, with an error in a change of 0.41 eV, against a bar of 0.30 and 0.82 for predicting no change", "least_change_taken_as_resolved": "0.45 eV"}}}, "warnings": ["Nothing tests how far the two crystals would react in time, or whether this interface could be grown. Other faces, endings or oxygen contents can give very different values."], "caution": "Some of these results are doubtful; see the notes after them.", "substrate": {"formula": "TaO2", "space_group": "P4_2/mnm", "lattice_lengths_A": [4.948, 4.948, 2.853], "face": "(100)", "cells_in_the_ending": 1, "outer_planes_before_relaxing": "O, Ta at 1.1 Å, O at 2.1 Å, O at 2.5 Å", "on_the_relaxed_bare_face": "each element's outermost atom lies at a depth of 0.0 Å for O and 1.0 Å for Ta", "bare_work_function_eV": 4.33}, "film": {"formula": "PtSe2", "space_group": "P-3m1", "lattice_lengths_A": [3.73, 3.73, 5.346], "face": "(0001)", "cells_in_the_ending": 1, "outer_planes_before_relaxing": "Se, Pt at 1.3 Å, Se at 2.6 Å", "on_the_relaxed_bare_face": "each element's outermost atom lies at a depth of 0.0 Å for Se and 1.3 Å for Pt", "note": "The lattice lengths are the unstrained crystal's, and the bare levels the strained film's.", "bare_work_function_eV": 4.95}, "fit": "7 cells of PtSe₂(0001) on 6 of TaO₂(100), with [41-50] along [01-3], in 84.7 Å² and 153 atoms; the film is strained by +0.3% and +0.1% in the plane and −0.4% along its normal", "values": {"work_of_separation_J_per_m2": 0.2, "shortest_distance_across_A": 2.92, "contact_potential_eV": 0.62}, "standard_errors": {"contact_potential_eV": 0.17}, "definitions": {"work_of_separation_J_per_m2": "The energy to part the interface into two relaxed slabs, with the film still strained.", "shortest_distance_across_A": "The shortest distance between an atom of the substrate and one of the film.", "contact_potential_eV": "The film's work function less the substrate's, on the bare faces that join.", "standard_errors": "Rough allowances for tied endings, a field in a slab, charge in r²SCAN's bands or a semimetal's gap on the k-mesh. They aren't statistical, and leave out the method's own error."}, "search": ["the learned potential PET-MAD, with D3's dispersion, relaxed 32 placings, and has a work of separation of 0.21 J/m² for this one", "TaO₂ ends, before relaxing and in one cell of its face, in O, Ta at 1.1 Å, O at 2.1 Å, O at 2.5 Å", "PtSe₂ ends, before relaxing and in one cell of its face, in Se, Pt at 1.3 Å, Se at 2.6 Å"], "other_endings": [], "bonding": "shortest distance across 2.92 Å (Se–O, the film's atom first); contacts within 1.17 times their covalent radii and 0.7 Å of both atoms' shortest: none", "structure": {"cell_A": [[8.56, 4.948, 0.0], [-8.56, 4.948, 0.0], [0.0, 0.0, 43.2]], "symbols": "O Ta O O Ta O O Ta O O Ta O O Ta O O Ta O O Ta O O Ta O O Ta O O Ta O O Ta O O Ta O O Ta O O Ta O O Ta O O Ta O O Ta O O Ta O O Ta O O Ta O O Ta O O Ta O O Ta O O Ta O O Ta O O Ta O O Ta O O Ta O O Ta O O Ta O Se Pt Se Se Pt Se Se Pt Se Se Pt Se Se Pt Se Se Pt Se Se Pt Se Se Pt Se Se Pt Se Se Pt Se Se Pt Se Se Pt Se Se Pt Se Se Pt Se Se Pt Se Se Pt Se Se Pt Se Se Pt Se Se Pt Se Se Pt Se Se Pt Se", "substrate_atoms": 90, "positions_from_the_learned_potential_A": [[-4.28, 5.33, 7.55], [-5.7, 4.9, 8.79], [4.28, 3.62, 9.48], [-5.71, 6.23, 10.14], [-4.28, 7.4, 11.16], [2.85, 3.62, 12.13], [-4.28, 6.05, 12.58], [-5.71, 4.95, 13.63], [4.29, 3.81, 14.63], [-5.71, 6.33, 15.16], [-4.15, 7.42, 16.08], [2.84, 3.57, 16.97], [-4.32, 6.24, 17.74], [-5.71, 4.98, 18.56], [4.24, 4.27, 19.47], [-1.42, 5.33, 7.55], [-2.85, 4.9, 8.79], [-1.42, 8.56, 9.48], [-2.86, 6.23, 10.14], [-1.43, 7.4, 11.16], [5.7, 3.62, 12.13], [-1.43, 6.05, 12.58], [-2.85, 4.95, 13.63], [-1.42, 8.78, 14.63], [-2.81, 6.25, 15.08], [-1.51, 7.47, 16.09], [5.69, 3.72, 17.12], [-1.39, 6.37, 17.78], [-2.77, 5.03, 18.42], [7.17, 4.75, 19.8], [-7.13, 5.33, 7.55], [0.0, 9.84, 8.79], [1.43, 3.62, 9.48], [-0.0, 1.28, 10.14], [1.43, 2.45, 11.16], [-0.0, 3.62, 12.13], [1.42, 1.1, 12.58], [0.0, 0.0, 13.63], [1.42, 3.81, 14.63], [-0.06, 1.31, 15.08], [1.28, 2.48, 16.08], [0.01, 3.73, 17.15], [1.46, 1.3, 17.73], [-0.07, 0.07, 18.39], [1.47, 4.32, 19.52], [1.43, 5.33, 7.55], [0.0, 4.9, 8.79], [1.43, 8.56, 9.48], [-0.0, 6.23, 10.14], [1.43, 7.4, 11.16], [-0.0, 8.56, 12.13], [1.42, 6.05, 12.58], [0.0, 4.95, 13.63], [1.43, 8.77, 14.66], [0.01, 6.32, 15.17], [1.53, 7.43, 16.11], [0.03, 8.59, 17.07], [1.45, 6.22, 17.78], [-0.09, 5.05, 18.54], [-7.19, 4.53, 19.65], [4.28, 5.33, 7.55], [2.86, 4.9, 8.79], [-4.28, 3.62, 9.48], [2.85, 6.23, 10.14], [4.28, 7.4, 11.16], [-5.71, 3.62, 12.13], [4.28, 6.05, 12.58], [2.85, 4.95, 13.63], [-4.29, 3.83, 14.66], [2.86, 6.23, 15.11], [4.18, 7.44, 16.12], [-5.72, 3.69, 17.19], [4.25, 6.22, 17.79], [2.85, 4.84, 18.35], [-4.24, 4.47, 19.62], [7.14, 5.33, 7.55], [5.71, 4.9, 8.79], [-1.42, 3.62, 9.48], [5.7, 6.23, 10.14], [-1.43, 2.45, 11.16], [-2.86, 3.62, 12.13], [-1.43, 1.1, 12.58], [5.71, 4.95, 13.63], [-1.43, 3.84, 14.64], [5.69, 6.32, 15.17], [-1.35, 2.53, 16.1], [-2.89, 3.65, 17.1], [-1.46, 1.42, 17.78], [5.79, 5.04, 18.52], [-1.47, 4.79, 19.84], [0.04, 1.59, 35.65], [0.45, 3.71, 34.35], [2.08, 2.3, 33.06], [0.04, 1.6, 30.36], [0.44, 3.72, 29.06], [2.07, 2.3, 27.77], [0.04, 1.61, 25.06], [0.44, 3.71, 23.75], [2.08, 2.28, 22.46], [6.16, 3.71, 35.65], [6.56, 5.83, 34.35], [-0.36, 9.36, 33.06], [6.15, 3.72, 30.36], [6.56, 5.84, 29.06], [-0.37, 9.37, 27.77], [6.13, 3.7, 25.08], [6.55, 5.84, 23.81], [-0.36, 9.37, 22.55], [1.27, 7.95, 35.65], [-6.89, 5.12, 34.35], [-5.26, 3.71, 33.06], [1.26, 7.96, 30.36], [-6.89, 5.13, 29.06], [-5.26, 3.72, 27.77], [1.24, 7.96, 25.08], [-6.89, 5.13, 23.81], [-5.29, 3.71, 22.5], [-4.85, 5.83, 35.65], [4.12, 3.0, 34.35], [-2.81, 6.54, 33.06], [-4.86, 5.84, 30.36], [4.11, 3.01, 29.06], [-2.82, 6.55, 27.77], [-4.84, 5.84, 25.06], [4.11, 3.01, 23.76], [-2.82, 6.55, 22.47], [-1.18, 5.12, 35.65], [-0.77, 7.24, 34.35], [0.86, 5.83, 33.06], [-1.19, 5.13, 30.36], [-0.78, 7.25, 29.06], [0.85, 5.84, 27.77], [-1.19, 5.1, 25.05], [-0.79, 7.25, 23.8], [0.84, 5.86, 22.49], [2.49, 4.42, 35.65], [2.9, 6.54, 34.35], [4.53, 5.12, 33.06], [2.48, 4.43, 30.36], [2.89, 6.55, 29.06], [4.52, 5.13, 27.77], [2.47, 4.4, 25.05], [2.88, 6.55, 23.8], [4.52, 5.16, 22.51], [-3.63, 2.29, 35.65], [-3.22, 4.42, 34.35], [-1.59, 3.0, 33.06], [-3.63, 2.3, 30.36], [-3.23, 4.43, 29.06], [-1.6, 3.01, 27.77], [-3.65, 2.31, 25.07], [-3.23, 4.42, 23.76], [-1.61, 2.97, 22.48]], "relaxed_positions_A": [[-4.28, 5.33, 7.55], [-5.7, 4.9, 8.79], [4.28, 3.62, 9.48], [-5.71, 6.23, 10.14], [-4.28, 7.4, 11.16], [2.85, 3.62, 12.13], [-4.28, 6.05, 12.58], [-5.71, 4.95, 13.63], [4.26, 3.81, 14.63], [-5.71, 6.32, 15.15], [-4.15, 7.43, 16.08], [2.85, 3.62, 17.0], [-4.36, 6.27, 17.75], [-5.71, 4.96, 18.61], [4.28, 4.19, 19.46], [-1.42, 5.33, 7.55], [-2.85, 4.9, 8.79], [-1.42, 8.56, 9.48], [-2.86, 6.23, 10.14], [-1.43, 7.4, 11.16], [5.7, 3.62, 12.13], [-1.43, 6.05, 12.58], [-2.85, 4.95, 13.63], [-1.39, 8.78, 14.63], [-2.84, 6.25, 15.07], [-1.53, 7.46, 16.06], [5.73, 3.71, 17.14], [-1.3, 6.39, 17.73], [-2.78, 5.08, 18.33], [7.2, 4.82, 19.79], [-7.13, 5.33, 7.55], [0.0, 9.84, 8.79], [1.43, 3.62, 9.48], [-0.0, 1.28, 10.14], [1.43, 2.45, 11.16], [-0.0, 3.62, 12.13], [1.42, 1.1, 12.58], [0.0, 0.0, 13.63], [1.44, 3.81, 14.63], [-0.03, 1.31, 15.06], [1.29, 2.48, 16.09], [-0.02, 3.71, 17.17], [1.51, 1.32, 17.75], [-0.08, 0.13, 18.31], [1.42, 4.21, 19.5], [1.43, 5.33, 7.55], [0.0, 4.9, 8.79], [1.43, 8.56, 9.48], [-0.0, 6.23, 10.14], [1.43, 7.4, 11.16], [-0.0, 8.56, 12.13], [1.42, 6.05, 12.58], [0.0, 4.95, 13.63], [1.44, 8.79, 14.66], [0.01, 6.3, 15.16], [1.55, 7.42, 16.12], [0.02, 8.62, 17.07], [1.47, 6.19, 17.83], [-0.11, 5.05, 18.56], [-7.23, 4.47, 19.58], [4.28, 5.33, 7.55], [2.86, 4.9, 8.79], [-4.28, 3.62, 9.48], [2.85, 6.23, 10.14], [4.28, 7.4, 11.16], [-5.71, 3.62, 12.13], [4.28, 6.05, 12.58], [2.85, 4.95, 13.63], [-4.3, 3.84, 14.66], [2.85, 6.22, 15.12], [4.16, 7.43, 16.13], [-5.71, 3.69, 17.23], [4.22, 6.2, 17.83], [2.84, 4.8, 18.44], [-4.2, 4.46, 19.58], [7.14, 5.33, 7.55], [5.71, 4.9, 8.79], [-1.42, 3.62, 9.48], [5.7, 6.23, 10.14], [-1.43, 2.45, 11.16], [-2.86, 3.62, 12.13], [-1.43, 1.1, 12.58], [5.71, 4.95, 13.63], [-1.47, 3.84, 14.63], [5.69, 6.3, 15.16], [-1.33, 2.53, 16.07], [-2.88, 3.67, 17.08], [-1.57, 1.44, 17.72], [5.8, 5.04, 18.53], [-1.51, 4.83, 19.83], [0.09, 1.52, 35.55], [0.5, 3.65, 34.25], [2.13, 2.23, 32.97], [0.08, 1.53, 30.27], [0.49, 3.66, 28.97], [2.12, 2.24, 27.67], [0.11, 1.55, 24.99], [0.51, 3.64, 23.65], [2.16, 2.2, 22.36], [6.21, 3.65, 35.55], [6.61, 5.77, 34.25], [-0.32, 9.3, 32.97], [6.2, 3.66, 30.27], [6.61, 5.78, 28.97], [-0.32, 9.31, 27.67], [6.2, 3.64, 25.01], [6.63, 5.77, 23.73], [-0.29, 9.3, 22.46], [1.31, 7.89, 35.55], [-6.84, 5.06, 34.25], [-5.21, 3.65, 32.97], [1.31, 7.9, 30.27], [-6.85, 5.07, 28.97], [-5.22, 3.66, 27.67], [1.31, 7.89, 25.02], [-6.82, 5.06, 23.73], [-5.22, 3.63, 22.42], [-4.8, 5.77, 35.55], [4.17, 2.94, 34.25], [-2.76, 6.47, 32.97], [-4.81, 5.78, 30.27], [4.16, 2.95, 28.97], [-2.77, 6.48, 27.67], [-4.76, 5.78, 24.98], [4.18, 2.94, 23.69], [-2.75, 6.49, 22.37], [-1.13, 5.06, 35.55], [-0.72, 7.18, 34.25], [0.91, 5.77, 32.97], [-1.14, 5.07, 30.27], [-0.73, 7.19, 28.97], [0.9, 5.78, 27.67], [-1.12, 5.03, 24.95], [-0.72, 7.18, 23.72], [0.92, 5.8, 22.38], [2.54, 4.35, 35.55], [2.94, 6.47, 34.25], [4.57, 5.06, 32.97], [2.53, 4.36, 30.27], [2.94, 6.48, 28.97], [4.57, 5.07, 27.67], [2.53, 4.34, 24.97], [2.95, 6.48, 23.73], [4.59, 5.09, 22.42], [-3.58, 2.23, 35.55], [-3.17, 4.35, 34.25], [-1.54, 2.94, 32.97], [-3.58, 2.24, 30.27], [-3.18, 4.36, 28.97], [-1.55, 2.95, 27.67], [-3.57, 2.26, 25.0], [-3.16, 4.35, 23.67], [-1.54, 2.9, 22.37]], "largest_force_eV_per_A": 0.07}, "notes_on_the_results": {"warnings": ["PtSe₂ has few states at its Fermi level, which its faces, strain or doping can therefore move, and it's calculated without spin–orbit coupling. On this k-mesh its slab shows a gap of 0.34 eV, within which that level is unsure, and the standard errors allow half of it.", "The calculated cell of PtSe₂ differs in shape from its measured one by over 5%, so the fit and the strains may not be the real crystal's."]}, "run_times": ["structure search with the learned potential PET-MAD and D3 (153 atoms): 463 s on 16 vCPUs (AMD EPYC).", "r²SCAN+rVV10 relaxation of a slab in our DFT code, 3 runs (63 to 153 atoms): 49 to 936 s each on 16 vCPUs (AMD EPYC).", "r²SCAN+rVV10 single point of a slab in our DFT code (153 atoms): 581 s on 60 vCPUs (Intel Xeon).", "r²SCAN+rVV10 single point of a slab in our DFT code, 2 runs (63 to 90 atoms): 220 to 242 s each on 16 vCPUs (Intel Xeon)."]}